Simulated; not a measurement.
{"formula": "Cs2KFe(CN)6", "space_group": "P2_1/c", "property": "electric field gradients and quadrupole couplings", "method": {"name": "r²SCAN", "program": "dft", "known_error": "In our tests on 74 crystals, none a known magnet or with a U, 83 quadrupole couplings lay typically 10% from the measured ones, but small ones can be far off, and in four salts with nearly degenerate d orbitals Fe's Mössbauer splittings were mostly 1.6 to 3 times too large."}, "notes": ["The gradients are for atoms at rest. Vzz is the tensor's principal value of largest size. A coupling is the size of eQVzz/h, for the isotope's tabulated quadrupole moment Q (Stone, IAEA, INDC(NDS)-0833, 2021). A site's number counts its element's sites in the structure's order.", "The gradients are those of the magnetic state, whose order, uneven filling of the orbitals or slight distortion can give a site a gradient or an asymmetry that the structure's symmetry forbids. Where it makes a site's atoms differ, the largest is given. An NQR line leaves out the hyperfine field of that order, which would split it.", "The remaining notes are on the crystal's structure and ground state.", "r²SCAN can choose the wrong magnetic order, or give one to a crystal that really has none."], "caution": "Some of these results are doubtful; see the notes after them.", "values": {"sites": {"Cs": {"Vzz_1e21_V_per_m2": -3.07, "asymmetry": 0.93, "isotope": "133Cs", "quadrupole_coupling_size_MHz": 0.255, "highest_NQR_line_MHz": 0.049}, "K": {"Vzz_1e21_V_per_m2": -0.44, "asymmetry": 0.3, "isotope": "39K", "quadrupole_coupling_size_MHz": 0.648, "highest_NQR_line_MHz": 0.329}, "Fe": {"Vzz_1e21_V_per_m2": 12.2, "asymmetry": 0.12}, "C1": {"Vzz_1e21_V_per_m2": -5.79, "asymmetry": 0.01}, "C2": {"Vzz_1e21_V_per_m2": -5.81, "asymmetry": 0.01}, "C3": {"Vzz_1e21_V_per_m2": -5.82, "asymmetry": 0.02}, "N1": {"Vzz_1e21_V_per_m2": -7.71, "asymmetry": 0.12, "Vzz_axis": "towards a neighbouring C", "isotope": "14N", "quadrupole_coupling_size_MHz": 3.81, "highest_NQR_line_MHz": 2.97}, "N2": {"Vzz_1e21_V_per_m2": -7.55, "asymmetry": 0.12, "Vzz_axis": "towards a neighbouring C", "isotope": "14N", "quadrupole_coupling_size_MHz": 3.73, "highest_NQR_line_MHz": 2.91}, "N3": {"Vzz_1e21_V_per_m2": -7.65, "asymmetry": 0.17, "Vzz_axis": "towards a neighbouring C", "isotope": "14N", "quadrupole_coupling_size_MHz": 3.78, "highest_NQR_line_MHz": 3.0}}}, "structure": {"cell": {"a": 7.738, "b": 8.145, "c": 13.325, "beta": 124.08}, "sites": [["Cs", "4e", 0.224, 0.0669, 0.7478], ["K", "2a", 0, 0, 0], ["Fe", "2d", 0.5, 0, 0.5], ["C", "4e", 0.2652, 0.1288, 0.4646], ["C", "4e", 0.3286, 0.6915, 0.9587], ["C", "4e", 0.411, 0.0284, 0.3352], ["N", "4e", 0.1212, 0.2069, 0.4417], ["N", "4e", 0.2228, 0.6928, 0.4315], ["N", "4e", 0.3581, 0.0474, 0.2351]], "relaxed_in": "r²SCAN", "starting_structure": "a measured one from the Crystallography Open Database"}, "ground_state": {"method": "r²SCAN", "program": "dft", "energy_above_hull_meV_per_atom": 93, "magnetic_order": "ferromagnetic", "kind_of_order_is_decided_in_this_method": false}, "notes_on_the_results": {"notes": ["By Löwdin's projections, N1's p orbital along the axis of Vzz holds 1.48 electrons, and the two across it 1.17 each on average; N2's p orbital along the axis of Vzz holds 1.47 electrons, and the two across it 1.17 each on average; N3's p orbital along the axis of Vzz holds 1.48 electrons, and the two across it 1.17 each on average. These counts move charge from anions to cations, so they compare only between sites with like neighbours, and to about 0.03 electron. In our tests such counts followed large changes of a gradient, but not always those of about 10%.", "Where the asymmetry is near 1, Vzz's sign and axis say little.", "The remaining notes are on the crystal's structure and ground state.", "The magnetic order is undecided, since the lowest states are too close to rank with confidence. The spins lie 7.7 Å or more apart and hardly couple, so they would be paramagnetic at all but the lowest temperatures.", "Without a U, the gap in r²SCAN of a compound with moments on an open d shell can be several times too narrow."]}, "run_times": {"this_property": ["r²SCAN single point with electric field gradients (32 atoms, 72 k-points, spin-polarised): 66 s on 16 vCPUs (AMD EPYC).", "r²SCAN single point (32 atoms, 72 k-points, spin-polarised): 82 s on 16 vCPUs (AMD EPYC).", "Together these used 39 vCPU-minutes."]}}